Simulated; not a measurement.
{"formula": "Zr2AuGa", "space_group": "P4/mmm", "property": "magnetic ground state among collinear orders", "method": {"name": "r²SCAN", "program": "dft", "known_error": "On metals with no moment on V to Ni or in an f shell in our tests, it told rightly whether a magnet has a net moment or is an antiferromagnet in 4 of 7, gave moments to 7 of 18 that have no magnetic order, and made weak magnets' moments several times too large. Its competing phases and elements may have used any of our builds. Put on one zero, their energies agreed within 0.13 meV per atom in nine of ten, but about one magnetic run in fifty ended in another state."}, "notes": ["The moments are spins alone, and a site's is that within a sphere whose radius is about 0.4 of its atom's shortest bond.", "The values with spin–orbit coupling rest on a further run, with no atom moved and the spins started along c. All the others leave it out."], "caution": "Some of these results are doubtful; see the notes after them.", "structure": {"cell": {"a": 4.322, "c": 4.092}, "sites": [["Zr", "2e", 0, 0.5, 0.5], ["Au", "1a", 0, 0, 0], ["Ga", "1c", 0.5, 0.5, 0]], "relaxed_in": "r²SCAN", "starting_structure": "a calculated one from the Alexandria database"}, "values": {"magnetic_order": "ferromagnetic", "kind_of_order_is_decided_in_this_method": false, "net_moment_μB_per_formula_unit": 0.45, "magnetisation_T": 0.069, "site_moments_μB": {"Zr": 0.14}, "spin_polarisation_at_fermi_level_percent": -6, "with_spin_orbit": {"net_spin_moment_μB_per_formula_unit": 0.0}, "without_it_on_the_same_k_points": {"net_spin_moment_μB_per_formula_unit": 0.36}, "list_of_orders": [{"order": "spins opposed in all of the Zr–Zr pairs at 4.13 Å", "energy_meV_per_magnetic_atom": -5.2}, {"order": "parallel spins", "energy_meV_per_magnetic_atom": -4.6}, {"order": "no moments", "energy_meV_per_magnetic_atom": 0}]}, "ground_state": {"method": "r²SCAN", "program": "dft", "energy_above_hull_meV_per_atom": 122}, "notes_on_the_results": {"notes": ["By their coarse meshes of k-points, the list's energies can be several meV off.", "The polarisation is averaged over about 0.1 eV, and is negative since it favours the minority spin.", "The magnetic order is undecided, since the lowest states are too close to rank with confidence. One of them has no moments, and the values are for another. DFT often gives a metal weak moments that the real one lacks, so this one's may not be real.", "This is the lowest state found from seven collinear starts. The list's distances and energies, per Zr, are from rougher runs with fewer k-points, on the structure relaxed from parallel spins. With the two compared states relaxed and with the full k-points, the best other state, which has no moments, lies 0.7 meV per Zr higher.", "Its states at the Fermi level have no value with spin–orbit coupling, since the ground state and the further runs with it and without it don't all have the same net moment, which may or may not be the coupling's doing.", "The moments vanish in a run with spin–orbit coupling, so the magnetic order that is given may exist only without it."]}}